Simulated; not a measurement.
{"formula": "C12H11NO3", "space_group": "Pc", "property": "refractive index and optical absorption", "method": {"name": "r²SCAN+rVV10 by independent particles, moved to HSE06's gap, without excitons, local fields, phonons or spin–orbit coupling", "program": "dft", "known_error": "In our tests on three crystals of molecules or rare-gas atoms the refractive index was 6 to 9% too high, partly because their relaxed cells are denser than the measured ones."}, "notes": ["Local fields, which are strong in a molecule or a molecular ion, would lower the index most along its bonds, and can halve the birefringence, though they hardly changed a carbonate's.", "The onsets rest on HSE06's gap, which is too narrow in such crystals, and leave out excitons, which lower a real edge and so take back much of that error, or reverse it. In our two tests, that gap lay 0.3 and 0.4 eV above the measured edge of absorption.", "The remaining notes are on the crystal's structure and ground state.", "In a crystal of molecules, the gap in r²SCAN+rVV10 was typically 35 to 45% narrower than by G₀W₀ in our tests."], "values": {"refractive_index_at_long_wavelengths": 1.76, "electronic_permittivity": 3.11, "refractive_index_at_589_nm": 1.81, "refractive_index_at_589_nm_by_polarisation": {"at 32° from a": 1.7, "along b": 1.76, "at 41° from c": 1.97}, "birefringence_at_long_wavelengths": 0.242, "birefringence_at_589_nm": 0.268, "abbe_number": 22, "onset_of_direct_absorption_at_1_per_μm_eV": 4.44, "onset_above_band_gap_eV": 0.3, "onset_of_direct_absorption_at_10_per_μm_eV": 4.53, "direct_absorption_at_589_nm_per_μm": 0, "efficiency_of_an_ideal_solar_cell_0.5_μm_thick_by_direct_absorption_percent": 0.0}, "structure": {"cell": {"a": 4.988, "b": 10.018, "c": 10.118, "beta": 98.46}, "sites": [["C", "2a", 0, -0.0036, 0], ["C", "2a", 0.0613, 0.08, 0.1102], ["C", "2a", 0.0594, 0.4008, 0.6595], ["C", "2a", 0.4799, 0.3266, 0.0522], ["C", "2a", 0.5986, 0.1255, 0.9262], ["C", "2a", 0.6285, 0.3143, 0.4751], ["C", "2a", 0.6605, 0.2104, 0.0358], ["C", "2a", 0.6699, 0.261, 0.6043], ["C", "2a", 0.7666, 0.0187, 0.9087], ["C", "2a", 0.808, 0.4125, 0.4443], ["C", "2a", 0.8914, 0.1863, 0.1284], ["C", "2a", 0.8858, 0.3045, 0.6961], ["H", "2a", 0.1329, 0.0859, 0.4841], ["H", "2a", 0.149, 0.4743, 0.0056], ["H", "2a", 0.2425, 0.0633, 0.1819], ["H", "2a", 0.2336, 0.439, 0.7245], ["H", "2a", 0.4452, 0.3099, 0.2948], ["H", "2a", 0.4166, 0.1449, 0.8562], ["H", "2a", 0.5334, 0.1843, 0.6302], ["H", "2a", 0.7175, 0.0474, 0.3238], ["H", "2a", 0.7883, 0.4597, 0.3472], ["H", "2a", 0.9234, 0.264, 0.7963], ["H", "2a", 0.9389, 0.2525, 0.2136], ["O", "2a", 0.3255, 0.3672, 0.9503], ["O", "2a", 0.424, 0.2714, 0.3856], ["O", "2a", 0.4915, 0.3801, 0.1662], ["N", "2a", 0.0136, 0.4512, 0.5358]], "relaxed_in": "r²SCAN+rVV10", "starting_structure": "a measured one from the Crystallography Open Database"}, "ground_state": {"method": "r²SCAN+rVV10", "program": "dft", "energy_above_hull_meV_per_atom": 183, "magnetic_order": "none"}, "notes_on_the_results": {"notes": ["Every transition is moved up by 0.91 eV, which makes the least direct gap 4.44 eV, as in HSE06. The band gap in HSE06 is 4.15 eV, and without phonons nothing is absorbed between the two.", "The transition across r²SCAN+rVV10's least direct gap, at Γ, is weak: its Kane energy 2|p|²/m is 0.14 eV, as a mean over polarisations. That is summed over the 2 transitions within about 0.03 eV of the lowest. The first transition at that point whose mean Kane energy is 1 eV or more lies 1.25 eV higher. But absorption is strong just above that gap, so the transition across the least direct gap doesn't describe the edge.", "The polarisations' onsets lie close together: their spread, from where one reaches 1 per μm to where all do, is 0.05 eV.", "Up to 11 eV, the mean ε₂, smoothed by 0.1 eV, has peaks of 2.9 at 4.7 eV, 5.2 at 5.8 eV, 1.4 at 7.4 eV and 1.6 at 8.3 eV."]}, "run_times": {"this_property": ["HSE06 single point with band energies (54 atoms, 12 k-points, bands at 7 k-points): 42 s on 16 vCPUs (Intel Xeon).", "r²SCAN+rVV10 single point with independent-particle optics (54 atoms, 45 k-points, 207 bands, k·p interpolation between the k-points): 79 s on 16 vCPUs (Intel Xeon).", "r²SCAN+rVV10 single point with independent-particle optics (54 atoms, 45 k-points, 1 k-point for the optics, 80 empty bands): 53 s on 16 vCPUs (Intel Xeon).", "Together these used 46 vCPU-minutes."]}}